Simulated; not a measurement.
{"formula": "LaIn", "space_group": "Pmma", "property": "electric field gradients and quadrupole couplings", "method": {"name": "r²SCAN", "program": "dft", "known_error": "In our tests on 74 crystals, 83 quadrupole couplings of various elements lay typically 10% from the measured ones, and within 25% four times in five, though small ones can be far off."}, "notes": ["The gradients are for atoms at rest. Vzz is the tensor's principal value of largest size. A coupling is the size of eQVzz/h, for the isotope's tabulated quadrupole moment Q (Stone, IAEA, INDC(NDS)-0833, 2021).", "Spin–orbit coupling is left out, which can move the gradients at and beside In. In our tests it moved some heavy elements' by next to nothing, and Bi's in Bi₂Se₃ by over half."], "caution": "Some of these results are doubtful; see the notes after them.", "values": {"sites": {"La": {"Vzz_1e21_V_per_m2": -9.51, "asymmetry": 0.14, "isotope": "139La", "quadrupole_coupling_size_MHz": 47.4, "highest_NQR_line_MHz": 10.1}, "In": {"Vzz_1e21_V_per_m2": -6.95, "asymmetry": 0.14, "Vzz_axis": "along b", "isotope": "115In", "quadrupole_coupling_size_MHz": 130, "highest_NQR_line_MHz": 21.6}}}, "structure": {"cell": {"a": 5.093, "b": 4.439, "c": 5.326}, "sites": [["La", "2e", 0.25, 0, 0.2122], ["In", "2f", 0.25, 0.5, 0.6962]], "relaxed_in": "r²SCAN", "starting_structure": "a calculated one from the Alexandria database"}, "ground_state": {"method": "r²SCAN", "program": "dft", "energy_above_hull_meV_per_atom": 11, "magnetic_order": "none"}, "notes_on_the_results": {"notes": ["By Löwdin's projections, In's p orbital along the axis of Vzz holds 0.79 electrons, and the two across it 0.70 each on average. These counts move charge from anions to cations, so they compare only between sites with like neighbours, and to about 0.03 electron. In our tests an imbalance of under 0.2 electron followed the gradient poorly.", "At La, a coarser mesh of k-points may change the gradient by up to a quarter, or by 0.04 × 10²¹ V/m² where it is small.", "The remaining notes are on the crystal's structure and ground state.", "The crystal lies 11 meV per atom above another structure of this formula, one from our own calculations in space group I4/mmm."]}, "run_times": {"this_property": ["r²SCAN single point with electric field gradients, 2 runs (4 atoms): 16 s (3,146 k-points) and 18 s (8,100 k-points) on 16 vCPUs.", "r²SCAN single point (4 atoms, 1,760 k-points): 35 s on 4 vCPUs (Intel Xeon).", "Together these used 11 vCPU-minutes."]}}